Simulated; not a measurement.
{"material": "amorphous SiO₂/largely crystalline HfO₂ with an oxide layer of 50% Sc and 50% Tc", "family": "dipole layers between amorphous silica and largely crystalline hafnia", "design": {"dopant": "Sc", "codopant": "Tc", "share": 50}, "added_cations_1e14_per_cm2": {"Sc": 3.63, "Tc": 3.63}, "method": "Learned potentials made this structure. NEP89 quenched the two films, and PET-MAD relaxed them, and then, with every mass set to 25 u, melted the middle of the stack at 5000 K, held it at 3200 K for 4.5 ps, cooled it to 1400 K in 9 ps and then to 100 K, and relaxed it. r²SCAN at 500 eV (PAW, Γ point, dipole correction) then relaxed it for up to 12 steps, towards 0.12 eV/Å. Atoms tagged 0 stayed where the potentials put them, and those tagged 2 moved as one body. The undoped stacks' and crystalline oxides' values were calculated beforehand in the DFT code, with the same PAW files. A threshold shift is the vacuum step of a blank, which is the same stack with a layer of HfO₂, less this stack's. In trials with Tc alone, no chain of bonds joined the silica to the hafnia in 8 of 11 cells. The shift of such a cell is that of two separate faces with the oxide between them, and not of a bonded gate stack.", "check_against_measurements": "This method missed its check: for six elements, differences between mean shifts were 0.32 V off, where 0.25 was allowed and predicting no change gives 0.44. That supports a large change's direction, and not its size. The other quantities are unchecked. Measured with Sc alone, in other stacks: −0.05 V for a whole film of its oxide, with fixed charge taken out (Adachi et al., ECS Transactions 11(4), 157, 2007). No measured shift was compared for Tc.", "limits": "There is no silicon channel, gate metal or fixed charge, and the layer was put at the interface by hand. The potentials have no explicit long-range electrostatics. PET-MAD's energies favour large dipoles more than r²SCAN's do, so it probably exaggerates differences between layers. The slab's free faces can set its gap. The melt's height is fixed by an assumed volume for each oxide, which the added thickness mostly repeats.", "note": "This is one small glass. Its step scatters from glass to glass by 0.6 to 1.2 V, depending on the layer, so only the mean of many is a prediction. A state's shares are as the DFT code divides it among the atoms, and another division would give other shares.", "zero_of_the_shifts": "The blank only adds HfO₂ to HfO₂, which should shift nothing, yet its vacuum step lies 0.26 ± 0.05 V from that of the stack with no layer, for an unknown cause. So the zero of these shifts is unsure by about that much, and those from the blank were mostly more negative than the measured ones. This layer's mean shift is negative from the blank and positive from the stack with no layer, so the calculation doesn't show which way it moves a threshold.", "threshold_shift_of_all_cells_V": {"mean": -0.241, "standard_error": 0.084, "cells": 105, "mean_from_the_stack_with_no_layer": 0.039}, "left_out_of_the_mean_because": "the gap was under 0.2 eV", "r2SCAN": {"vacuum_step_hafnia_less_silica_eV": -0.665, "slab_gap_eV": 0.045, "highest_filled_state_shares": {"O": 0.96, "Si": 0.0, "Hf": 0.04, "Tc": 0.0, "Sc": 0.0}, "lowest_empty_state_shares": {"O": 0.46, "Si": 0.03, "Hf": 0.0, "Tc": 0.52, "Sc": 0.0}, "threshold_shift_V": -0.48, "largest_force_left_eV_per_angstrom": 0.557, "dopants": {"Sc": {"effective_coordination_number": 5.16, "oxygen_bond_angstrom": 2.075, "share_of_its_oxygens_on_Si": 0.19, "share_of_its_oxygens_on_Hf": 0.67}, "Tc": {"effective_coordination_number": 4.29, "oxygen_bond_angstrom": 1.767, "share_of_its_oxygens_on_Si": 0.26, "share_of_its_oxygens_on_Hf": 0.32}}, "Si_O_Si_bridges": 43, "oxygens_on_one_Si": 10, "O_O_bonds": 0}, "structure_from_the_learned_potentials": {"cell_angstrom": [10.5, 10.5, 31.0], "elements": "O O O O O O O O O Si O O Si Si O Si Si Si O O O O O O O Si O O O O O Si O O O O O O O O O O Si Si Si O Si O O O Si O O O Si Si O O Si Si Si O Si O Si Si O O Si O Si Si O Hf O O Hf Hf Hf O O Hf Hf O O O O Hf O O O O Hf Hf Hf Hf Hf O O O O Hf Hf O O O Hf O Hf O O O Hf Hf O O Hf O O Hf O Hf O O O Hf Hf O O O O O O Hf O O O O O O O O O O O Tc O O O Tc Sc O O Sc O Sc O O Sc O O O O Tc O Tc O O O O O O", "tags": "0110111011010100010100100010011100100001110011011111110100010000010011112111221212211112112211111122211222221222112122222212122111112212221211111111111111111111111111111111", "positions_angstrom": [[2.528, 2.356, 8.04], [2.425, 8.159, 11.129], [9.386, 10.307, 10.91], [9.384, 2.866, 5.767], [1.89, 3.099, 12.777], [1.028, 5.896, 11.003], [10.002, 3.166, 11.458], [5.701, 1.542, 8.425], [5.195, 1.711, 10.985], [1.408, 7.274, 10.223], [9.777, 0.232, 6.037], [7.101, 8.074, 13.382], [1.121, 2.605, 8.814], [9.434, 0.279, 12.452], [4.651, 5.591, 5.497], [5.046, 5.304, 8.652], [5.757, 1.38, 6.812], [10.338, 9.586, 9.828], [10.267, 6.33, 7.853], [10.304, 9.875, 18.706], [6.161, 8.542, 8.155], [0.676, 4.146, 8.658], [6.088, 8.288, 10.909], [8.3, 8.687, 6.485], [2.06, 7.514, 8.638], [2.782, 2.344, 6.421], [3.196, 0.181, 11.635], [6.246, 7.569, 5.712], [6.214, 5.723, 7.62], [7.297, 5.838, 17.289], [1.403, 10.101, 9.74], [5.814, 8.506, 12.504], [2.756, 3.814, 5.734], [6.211, 10.37, 6.338], [7.509, 2.604, 10.326], [10.495, 1.789, 7.973], [9.468, 9.701, 8.491], [2.093, 6.323, 6.328], [4.251, 1.66, 6.199], [4.08, 9.331, 9.524], [1.426, 2.149, 10.319], [9.24, 9.51, 13.439], [6.706, 8.83, 6.658], [8.045, 3.649, 6.354], [2.794, 9.621, 10.489], [8.118, 4.355, 12.35], [3.29, 5.213, 6.316], [3.918, 5.084, 13.906], [0.402, 0.961, 12.606], [4.758, 6.665, 9.482], [4.584, 0.846, 12.231], [5.454, 3.994, 9.527], [5.529, 10.089, 12.667], [4.627, 7.574, 13.101], [1.117, 7.121, 7.367], [8.36, 2.874, 11.681], [1.428, 1.684, 5.773], [7.371, 4.934, 5.525], [9.78, 4.975, 8.619], [0.91, 2.314, 11.84], [6.162, 5.963, 6.014], [6.855, 2.518, 6.377], [9.676, 9.382, 6.921], [8.59, 4.231, 7.794], [10.389, 1.69, 6.341], [5.281, 8.215, 9.493], [3.717, 4.89, 7.846], [0.492, 8.458, 6.675], [8.679, 7.979, 13.655], [9.201, 5.271, 10.094], [5.951, 2.456, 9.78], [4.057, 6.618, 14.284], [3.562, 9.177, 25.503], [3.629, 4.461, 19.881], [5.316, 0.207, 19.735], [0.738, 9.304, 15.284], [1.813, 2.776, 25.072], [1.814, 8.025, 25.07], [0.17, 4.37, 19.83], [7.065, 6.736, 25.439], [8.913, 5.643, 19.775], [3.562, 5.361, 23.972], [5.313, 8.024, 25.071], [8.131, 0.583, 19.509], [7.262, 3.262, 18.224], [0.101, 7.92, 20.773], [7.326, 5.571, 21.81], [0.067, 0.111, 23.971], [3.817, 2.74, 20.973], [3.331, 5.536, 21.596], [0.061, 3.926, 25.496], [5.312, 9.491, 23.683], [2.955, 1.958, 17.752], [5.252, 1.35, 21.416], [5.309, 6.366, 17.568], [1.898, 1.44, 21.259], [7.28, 4.418, 20.19], [5.529, 5.152, 19.51], [0.064, 6.737, 25.439], [3.565, 1.486, 25.445], [1.814, 4.24, 23.681], [9.177, 6.24, 16.805], [3.785, 9.514, 19.008], [8.816, 9.495, 23.679], [1.816, 1.514, 23.491], [8.817, 6.766, 23.484], [8.813, 2.774, 25.065], [0.064, 9.178, 25.496], [8.648, 1.492, 21.362], [7.06, 3.925, 25.492], [5.31, 1.512, 23.485], [7.064, 1.485, 25.436], [8.972, 6.866, 21.354], [1.844, 6.93, 21.383], [5.313, 6.763, 23.487], [7.654, 9.561, 17.453], [5.312, 2.775, 25.066], [8.813, 4.243, 23.677], [8.819, 1.515, 23.483], [0.063, 5.36, 23.97], [1.816, 6.762, 23.487], [7.064, 0.109, 23.97], [0.004, 0.627, 21.701], [3.563, 3.928, 25.498], [2.635, 8.368, 20.211], [7.062, 5.36, 23.97], [3.563, 0.11, 23.976], [0.072, 5.585, 21.816], [3.581, 5.422, 17.922], [5.01, 8.082, 18.423], [1.544, 5.962, 19.599], [3.535, 0.284, 21.896], [1.816, 9.489, 23.678], [8.815, 8.027, 25.067], [7.077, 0.315, 21.916], [3.563, 6.735, 25.442], [0.064, 1.486, 25.442], [5.311, 4.242, 23.676], [9.444, 7.708, 18.049], [7.064, 9.176, 25.496], [6.913, 1.812, 16.148], [2.345, 0.77, 19.343], [5.661, 4.186, 15.972], [9.238, 7.008, 12.416], [10.461, 8.019, 10.172], [8.623, 9.484, 18.845], [4.363, 1.791, 13.491], [6.749, 2.722, 21.113], [2.28, 8.945, 17.612], [2.064, 8.444, 15.803], [0.901, 7.876, 18.743], [8.034, 8.445, 20.146], [1.154, 3.212, 21.091], [1.844, 4.872, 17.11], [4.238, 0.397, 17.395], [5.906, 1.23, 18.108], [10.355, 4.788, 17.67], [4.792, 6.86, 15.712], [3.26, 3.262, 14.134], [9.068, 7.249, 15.035], [2.501, 3.114, 16.107], [8.497, 4.108, 15.648], [8.337, 1.506, 12.594], [7.128, 3.501, 16.476], [3.397, 9.37, 15.361], [9.811, 5.34, 11.918], [1.204, 6.89, 16.802], [0.11, 4.938, 13.319], [2.454, 7.124, 14.572], [1.964, 3.537, 18.721], [9.087, 3.144, 20.295], [4.606, 2.736, 18.406]]}, "structure_after_r2SCAN": {"cell_angstrom": [10.5, 10.5, 31.0], "elements": "O O O O O O O O O Si O O Si Si O Si Si Si O O O O O O O Si O O O O O Si O O O O O O O O O O Si Si Si O Si O O O Si O O O Si Si O O Si Si Si O Si O Si Si O O Si O Si Si O Hf O O Hf Hf Hf O O Hf Hf O O O O Hf O O O O Hf Hf Hf Hf Hf O O O O Hf Hf O O O Hf O Hf O O O Hf Hf O O Hf O O Hf O Hf O O O Hf Hf O O O O O O Hf O O O O O O O O O O O Tc O O O Tc Sc O O Sc O Sc O O Sc O O O O Tc O Tc O O O O O O", "tags": "0110111011010100010100100010011100100001110011011111110100010000010011112111221212211112112211111122211222221222112122222212122111112212221211111111111111111111111111111111", "positions_angstrom": [[2.528, 2.356, 8.04], [2.394, 8.189, 11.134], [9.542, 10.551, 10.869], [9.384, 2.866, 5.767], [1.927, 3.47, 12.543], [0.93, 5.974, 10.998], [10.01, 3.336, 11.356], [5.701, 1.542, 8.425], [5.152, 1.82, 10.948], [1.381, 7.35, 10.199], [9.777, 0.232, 6.037], [7.154, 8.258, 13.292], [1.121, 2.605, 8.814], [9.51, 0.519, 12.416], [4.651, 5.591, 5.497], [5.046, 5.304, 8.652], [5.757, 1.38, 6.812], [10.383, 9.693, 9.803], [10.267, 6.33, 7.853], [10.624, 10.542, 18.169], [6.161, 8.542, 8.155], [0.676, 4.146, 8.658], [6.229, 8.406, 10.806], [8.3, 8.687, 6.485], [2.06, 7.514, 8.638], [2.782, 2.344, 6.421], [3.227, 0.19, 11.622], [6.246, 7.569, 5.712], [6.214, 5.723, 7.62], [7.628, 6.148, 17.271], [1.465, 10.125, 9.675], [5.901, 8.694, 12.372], [2.756, 3.814, 5.734], [6.211, 10.37, 6.338], [7.52, 2.666, 10.257], [10.495, 1.789, 7.973], [9.468, 9.701, 8.491], [2.093, 6.323, 6.328], [4.251, 1.66, 6.199], [4.092, 9.306, 9.527], [1.408, 2.141, 10.309], [9.276, 9.73, 13.341], [6.706, 8.83, 6.658], [8.045, 3.649, 6.354], [2.821, 9.636, 10.481], [8.142, 4.514, 12.216], [3.29, 5.213, 6.316], [4.432, 5.275, 13.563], [0.435, 1.253, 12.676], [4.788, 6.665, 9.507], [4.583, 0.934, 12.187], [5.46, 4.016, 9.518], [5.658, 10.273, 12.542], [4.66, 7.79, 12.844], [1.117, 7.121, 7.367], [8.384, 3.0, 11.575], [1.428, 1.684, 5.773], [7.371, 4.934, 5.525], [9.78, 4.975, 8.619], [0.93, 2.532, 11.794], [6.162, 5.963, 6.014], [6.855, 2.518, 6.377], [9.676, 9.382, 6.921], [8.59, 4.231, 7.794], [10.389, 1.69, 6.341], [5.31, 8.215, 9.483], [3.717, 4.89, 7.846], [0.492, 8.458, 6.675], [8.71, 8.238, 13.604], [9.147, 5.405, 10.043], [5.951, 2.488, 9.745], [4.431, 6.772, 14.097], [3.959, 9.9, 24.984], [3.87, 5.109, 19.475], [5.689, 0.81, 19.182], [1.098, 9.402, 14.587], [2.21, 3.499, 24.554], [2.211, 8.748, 24.552], [0.606, 5.003, 19.357], [7.462, 7.459, 24.921], [9.384, 6.376, 19.16], [3.959, 6.084, 23.454], [5.71, 8.747, 24.553], [8.617, 1.227, 19.119], [7.672, 3.589, 17.81], [0.438, 8.634, 20.292], [7.747, 6.225, 21.211], [0.464, 0.834, 23.453], [4.26, 3.368, 20.383], [3.689, 6.245, 21.142], [0.458, 4.65, 24.978], [5.709, 10.214, 23.165], [3.304, 2.533, 17.26], [5.697, 2.0, 20.856], [5.655, 6.863, 17.254], [2.323, 2.102, 20.762], [7.673, 5.081, 19.562], [5.789, 5.671, 19.1], [0.461, 7.46, 24.92], [3.962, 2.21, 24.927], [2.211, 4.963, 23.162], [9.488, 6.669, 16.766], [4.141, 10.128, 18.526], [9.212, 10.218, 23.161], [2.212, 2.237, 22.972], [9.214, 7.489, 22.966], [9.21, 3.497, 24.547], [0.461, 9.902, 24.978], [9.047, 2.219, 20.878], [7.457, 4.648, 24.974], [5.707, 2.235, 22.966], [7.461, 2.208, 24.918], [9.314, 7.544, 20.84], [2.183, 7.606, 20.895], [5.71, 7.486, 22.969], [7.797, 10.39, 17.098], [5.708, 3.498, 24.548], [9.21, 4.967, 23.159], [9.216, 2.238, 22.965], [0.46, 6.083, 23.452], [2.213, 7.485, 22.969], [7.46, 0.832, 23.452], [0.422, 1.364, 21.196], [3.96, 4.651, 24.98], [2.912, 9.034, 19.683], [7.459, 6.084, 23.452], [3.96, 0.833, 23.458], [0.44, 6.29, 21.313], [3.87, 6.072, 17.472], [5.31, 8.642, 17.96], [1.898, 6.619, 19.135], [3.954, 0.968, 21.376], [2.213, 10.212, 23.16], [9.212, 8.75, 24.549], [7.48, 1.011, 21.402], [3.96, 7.458, 24.924], [0.461, 2.209, 24.924], [5.708, 4.965, 23.158], [9.611, 8.456, 17.617], [7.461, 9.9, 24.978], [7.234, 2.398, 15.537], [2.722, 1.372, 18.86], [6.011, 4.792, 15.734], [9.19, 7.183, 12.307], [10.458, 8.131, 10.204], [8.93, 10.135, 18.379], [4.312, 1.886, 13.423], [7.162, 3.42, 20.583], [2.53, 9.534, 17.073], [2.351, 8.71, 15.448], [1.153, 8.622, 18.344], [8.326, 9.143, 19.73], [1.726, 3.95, 20.591], [2.194, 5.482, 16.579], [4.476, 0.841, 16.835], [6.229, 1.603, 17.399], [10.742, 5.184, 17.263], [5.393, 7.195, 15.308], [3.451, 3.599, 13.767], [9.184, 7.533, 14.928], [2.743, 3.666, 15.633], [8.815, 4.748, 15.341], [8.367, 1.694, 12.545], [7.461, 4.015, 16.106], [3.737, 9.394, 14.79], [9.741, 5.55, 11.866], [1.251, 7.437, 16.527], [0.023, 5.131, 13.271], [2.872, 6.978, 14.737], [2.378, 4.147, 18.208], [9.507, 3.874, 19.852], [5.037, 3.191, 17.689]]}, "run_times": ["melt and quench of 2 cells with the learned potential PET-MAD, 64 runs (172 atoms): 2,296 to 7,483 s each on 4 vCPUs (AMD EPYC, Intel Xeon).", "r²SCAN relaxation, 128 runs (172 atoms): 174 to 1,281 s each on 16 vCPUs (AMD EPYC, Intel Xeon).", "HSE06 single point, 4 runs (172 atoms): 741 to 2,002 s each on 16 vCPUs (AMD EPYC, Intel Xeon)."]}